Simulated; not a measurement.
{"formula": "Mn4Co8Ga3Ge", "space_group": "R-3m", "property": "Bader charges", "method": {"name": "r²SCAN, with Bader's analysis of the density", "program": "our DFT code", "known_error": "In our tests on over 100 crystals, our DFT code's and VASP's mean charges of an element differed by 0.01 e in the median, and by about 0.3 e at most, in perchlorates, where our DFT code's match a calculation with all the electrons."}, "notes": ["Sites are numbered by element in the order of the structure's list, and are given only where an element's atoms differ by 0.05 e or more.", "A Bader charge is not an oxidation state: in a salt it's usually smaller, and in an alloy it also counts how the atoms share the space.", "Our own script averages the atoms' charges, and gives any maximum of the density on a bond between two like atoms of a non-metal or metalloid to those atoms.", "Electrons between the atoms, as in an electride, count as an atom's unless the density has a maximum there.", "The remaining notes are on the crystal's structure and ground state.", "r²SCAN puts the magnetic metals Cr, Fe and Co too low in energy beside many of their compounds, so one that has been made can seem unstable, most of all where that element is among its competing phases.", "r²SCAN can give a metal moments that are too large, or that the real one lacks, and can choose the wrong order."], "caution": "The crystal's structure or ground state is in some doubt; see the notes after the results.", "values": {"mean_charges_e": {"Mn": 0.55, "Co": -0.35, "Ga": 0.21, "Ge": -0.06}, "charges_of_unlike_sites_e": {"Co1": -0.38, "Co2": -0.29, "Co3": -0.37, "Co4": -0.35}, "mean_basin_volumes_Å3": {"Mn": 10.2, "Co": 11.8, "Ga": 11.6, "Ge": 13.1}}, "structure": {"cell": {"a": 4.015, "c": 39.336}, "sites": [["Mn", "6c", 0, 0, 0.1244], ["Mn", "6c", 0, 0, 0.3751], ["Co", "6c", 0, 0, 0.0625], ["Co", "6c", 0, 0, 0.1869], ["Co", "6c", 0, 0, 0.3125], ["Co", "6c", 0, 0, 0.4381], ["Ga", "3a", 0, 0, 0], ["Ga", "6c", 0, 0, 0.25], ["Ge", "3b", 0, 0, 0.5]], "relaxed_in": "r²SCAN", "starting_structure": "a calculated one from the Materials Project"}, "ground_state": {"method": "r²SCAN", "program": "our DFT code", "energy_above_hull_meV_per_atom": 1, "magnetic_order": "ferromagnetic", "kind_of_order_is_decided_in_this_method": false}, "notes_on_the_results": {"notes": ["The remaining notes are on the crystal's structure and ground state.", "The magnetic order is undecided, since the lowest states are too close to rank with confidence."]}, "run_times": {"this_property": ["Our DFT code, r²SCAN single point with Bader charges (16 atoms, 1,352 k-points, spin-polarised): 1.9 min on 16 vCPUs (AMD EPYC)."]}}